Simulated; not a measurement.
{"formula": "Li3PuTi2S6", "space_group": "C2/m", "property": "magnetic ground state among collinear orders", "method": {"name": "r²SCAN", "program": "dft", "known_error": "On compounds of Ce, Yb and the actinides in our tests, it told rightly whether a magnet has a net moment or is an antiferromagnet in 29 of 41, and gave moments to 30 of 43 that have no magnetic order."}, "notes": ["The moments are spins alone, and a site's is that within a sphere whose radius is about 0.4 of its atom's shortest bond.", "A label such as S1 counts that element's sites, in the structure's order.", "The values with spin–orbit coupling rest on a further run, with no atom moved and the spins started along c. All the others leave it out. A small change in an actinide's spin doesn't show that the coupling matters little.", "A partly filled 5f shell has several states in r²SCAN, and a calculation can end in one that is up to 0.1 eV per atom above the lowest, with another gap and another ranking of the magnetic orders.", "The moments on plutonium are the spins alone, without the orbital moment, which opposes the spin and is usually as large or larger. The real moments on plutonium, and their order, may be quite different, or they may vanish. With five 5f electrons plutonium's real moment is about 1 μB at most, and with six it is zero, so a larger spin here doesn't mean a larger real moment.", "r²SCAN puts the filled 5f levels of plutonium too high and the empty ones too low, which can close a gap.", "Without a U, r²SCAN can turn an insulating sulfide or selenide with moments into a metal, as r²SCAN did GaV₄S₈ in our tests, though most such metals had no gap in HSE06 either.", "r²SCAN can give a metal moments that are too large, or that the real one lacks, and can choose the wrong order."], "caution": "Some of these results are doubtful; see the notes after them.", "values": {"magnetic_order": "antiferromagnetic", "kind_of_order_is_decided_in_this_method": false, "net_moment_μB_per_formula_unit": 0.0, "site_moments_μB": {"Pu": [4.64, -4.64], "Ti": [0.8, -0.8], "S1": [0.04, -0.04], "S2": [0.04, -0.04]}, "with_spin_orbit": {"sizes_of_spin_moments_μB": {"Pu": 4.33, "Ti": 0.84}}, "without_it_on_the_same_k_points": {"sizes_of_spin_moments_μB": {"Pu": 4.63, "Ti": 0.8}}, "list_of_orders": [{"order": "the ground state's order (spins opposed in none of the Pu–Ti pairs at 3.67 Å, none of the Ti–Ti pairs at 3.70 Å, all of the Pu–Ti pairs at 6.45 Å and all of the Pu–Pu pairs at 6.47 Å)", "energy_meV_per_magnetic_atom": -0.2}, {"order": "parallel spins", "energy_meV_per_magnetic_atom": 0}, {"order": "spins opposed in none of the Pu–Ti pairs at 3.67 Å, all of the Ti–Ti pairs at 3.70 Å, all of the Pu–Ti pairs at 6.45 Å and all of the Pu–Pu pairs at 6.47 Å", "energy_meV_per_magnetic_atom": 22}, {"order": "spins opposed in all of the Pu–Ti pairs at 3.67 Å, all of the Ti–Ti pairs at 3.70 Å, all of the Pu–Ti pairs at 6.45 Å and none of the Pu–Pu pairs at 6.47 Å", "energy_meV_per_magnetic_atom": 61}]}, "structure": {"cell": {"a": 6.35, "b": 11.139, "c": 6.468, "beta": 109.37}, "sites": [["Li", "2a", 0, 0, 0], ["Li", "4g", 0, 0.3335, 0], ["Pu", "2d", 0, 0.5, 0.5], ["Ti", "4h", 0, 0.1647, 0.5], ["S", "4i", 0.2229, 0, 0.7441], ["S", "8j", 0.2443, 0.1808, 0.2623]], "relaxed_in": "r²SCAN", "starting_structure": "a calculated one from the Alexandria database"}, "ground_state": {"method": "r²SCAN", "program": "dft", "energy_above_hull_meV_per_atom": 40}, "notes_on_the_results": {"notes": ["By their coarse meshes of k-points, the list's energies can be several meV off.", "The magnetic order is undecided, since the lowest states are too close to rank with confidence. One of them has a net moment of 7.0 μB per formula unit, and the values are for another. Spins are parallel out to 6.41 Å, and opposed in all of the Pu–Ti pairs at 6.45 Å and in all of the Pu–Pu pairs at 6.47 Å. The spins form alternating (001) layers, 6.1 Å apart.", "This is the lowest state found from 14 collinear starts. The list's distances and energies, per Pu or Ti atom, are from rougher runs with fewer k-points, on the structure relaxed from parallel spins. With the full k-points, and relaxed only where that promised a gain, this state lies 1.1 meV per Pu or Ti atom below parallel spins. Relaxing this order promised next to no gain, so its structure is the one to which the parallel start relaxed. The list leaves out further states, from +22 up.", "Spin–orbit coupling takes the ground state's density of states at the Fermi level from 0.21 to 0.12 per eV per atom."]}}